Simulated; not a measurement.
{"formula": "SrAu2Zn2In", "space_group": "P-3m1", "property": "electric field gradients and quadrupole couplings", "method": {"name": "r²SCAN", "program": "dft", "known_error": "These runs use's own PAW data, which differ from the ground state's."}, "notes": ["The gradients are for atoms at rest. Vzz is the tensor's principal value of largest size. A coupling is the size of eQVzz/h, for the isotope's tabulated quadrupole moment Q (Stone, IAEA, INDC(NDS)-0833, 2021).", "Spin–orbit coupling is left out, which can move the gradients at and beside Au and In. In our tests it moved some heavy elements' by next to nothing, and Bi's in Bi₂Se₃ by over half."], "caution": "Some of these results are doubtful; see the notes after them.", "values": {"sites": {"Sr": {"Vzz_1e21_V_per_m2": -1.99, "asymmetry": 0.0, "isotope": "87Sr", "quadrupole_coupling_size_MHz": 14.7, "highest_NQR_line_MHz": 2.44}, "Au": {"Vzz_1e21_V_per_m2": 15.7, "asymmetry": 0.0, "Vzz_axis": "along c", "isotope": "197Au", "quadrupole_coupling_size_MHz": 208, "highest_NQR_line_MHz": 104}, "Zn": {"Vzz_1e21_V_per_m2": 6.58, "asymmetry": 0.0, "isotope": "67Zn", "quadrupole_coupling_size_MHz": 19.4, "highest_NQR_line_MHz": 5.82}, "In": {"Vzz_1e21_V_per_m2": 3.54, "asymmetry": 0.0, "isotope": "115In", "quadrupole_coupling_size_MHz": 66.0, "highest_NQR_line_MHz": 11.0}}}, "structure": {"cell": {"a": 4.485, "c": 7.446}, "sites": [["Sr", "1a", 0, 0, 0], ["Au", "2d", "1/3", "2/3", 0.2977], ["Zn", "2d", "1/3", "2/3", 0.7016], ["In", "1b", 0, 0, 0.5]], "relaxed_in": "r²SCAN", "starting_structure": "a calculated one from the Alexandria database"}, "ground_state": {"method": "r²SCAN", "program": "dft", "energy_above_hull_meV_per_atom": 47, "magnetic_order": "none"}, "notes_on_the_results": {"notes": ["At Au, a coarser mesh of k-points changes the gradient by 8%.", "By Löwdin's projections in the DFT code, Au's d orbitals hold 9.70 electrons, and dxy + dx²−y² − (dxz + dyz)/2 − dz² is −0.04, with z along the axis of Vzz. These counts move charge from anions to cations, so they compare only between sites with like neighbours, and to about 0.03 electron. A positive imbalance makes Vzz more positive, but uneven p orbitals, which aren't counted, often outweigh it.", "The gradient at Au is less sure than the known error says. Those of linear gold(I) were 11 to 38% too small, and those of square-planar gold(III) up to 1.9 mm/s off, most of all where the measured one is near zero.", "At Sr, Zn and In, a coarser mesh of k-points may change the gradient by up to a quarter, or by 0.04 × 10²¹ V/m² where it is small."]}, "run_times": {"this_property": ["r²SCAN single point with electric field gradients (6 atoms, 3,564 k-points): 25 s on 4 vCPUs (Intel Xeon).", "r²SCAN single point with electric field gradients on a coarser k-mesh as a check (6 atoms, 1,728 k-points): 49 s on 4 vCPUs (Intel Xeon).", "r²SCAN single point (6 atoms, 847 k-points): 21 s on 4 vCPUs (AMD EPYC).", "Together these used 6.3 vCPU-minutes."]}}